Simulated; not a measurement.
{"formula": "Sc11Nb3O24", "space_group": "P1", "property": "point defect", "of": {"defect": "interstitial H"}, "method": {"name": "r²SCAN supercell at one k-point, searched from several starting structures in PBEsol, corrected for its size, and set against HSE06's band edges", "program": "VASP 6.6.1, with our DFT code for the band edges and the permittivity, and pydefect 0.10.1 for the correction", "known_error": "Hydrogen's levels were 0.07 eV from measured ones on average in eight semiconductors, though in wide gaps it came out deep where a shallow state is also seen; formation energies were 0.5 eV off for Schottky and Frenkel pairs, nearly all in halides, and a like calculation of neutral oxygen vacancies was 0.8 eV off."}, "notes": ["Charges from +1 to −1 were calculated, in a supercell of 228 atoms whose images lie 9.3 Å apart. There, at one mean-value k-point, away from Γ, VASP relaxed eleven defect structures with PBEsol, and then, with r²SCAN, the best at each charge that the defect held. A relaxation stops, often at its first step in the second functional, once it is predicted to gain under 4 meV more in the first or 8 meV in the second, and that gain is counted. One that runs out of steps may have up to 50 meV left. The size correction (after Kumagai and Oba) uses a static permittivity of 24 to 32 by axis.", "Only its likeliest places were calculated, so a lower one may have been missed. Only the nearest neighbours are listed, so longer bonds may be left out. In such a compound of Nb, HSE06's gap may be too wide as well as too narrow, and the levels' depths err with it. The edges' error also passes into the formation energies of charged states, and of those with a shallow or localised carrier.", "The remaining notes are on the crystal's structure and ground state.", "In a wide-gap oxide of Ti, V, Nb, Ta, Mo or W, the gap in r²SCAN is typically 0 to 15% below the measured edge of absorption, by our tests."], "caution": "Some of these results are doubtful; see the notes after them.", "structure": {"cell": {"a": 6.071, "b": 6.115, "c": 23.563, "alpha": 92.93, "beta": 92.93, "gamma": 99.26}, "sites": [["Sc", "1a", 0, 0, 0], ["Sc", "1a", 0.0055, 0.8263, 0.1546], ["Sc", "1a", 0.0232, 0.6618, 0.3032], ["Sc", "1a", 0.0427, 0.3941, 0.5692], ["Sc", "1a", 0.0479, 0.1536, 0.8674], ["Sc", "1a", 0.2276, 0.7498, 0.687], ["Sc", "1a", 0.234, 0.5146, 0.9823], ["Sc", "1a", 0.2733, 0.8998, 0.5533], ["Sc", "1a", 0.2733, 0.4138, 0.1175], ["Sc", "1a", 0.3013, 0.6387, 0.8267], ["Sc", "1a", 0.477, 0.0064, 0.9364], ["Sc", "1a", 0.4869, 0.7766, 0.2312], ["Sc", "1a", 0.5118, 0.5088, 0.4986], ["Sc", "1a", 0.5145, 0.1569, 0.8043], ["Sc", "1a", 0.5517, 0.6571, 0.3664], ["Sc", "1a", 0.7315, 0.2608, 0.1857], ["Sc", "1a", 0.7381, 0.0229, 0.4815], ["Sc", "1a", 0.7719, 0.4114, 0.0548], ["Sc", "1a", 0.8048, 0.1451, 0.326], ["Sc", "1a", 0.8108, 0.91, 0.6149], ["Sc", "1a", 0.9805, 0.5099, 0.4354], ["Sc", "1a", 0.9827, 0.2716, 0.7312], ["Nb", "1a", 0.2561, 0.2452, 0.2491], ["Nb", "1a", 0.2724, 0.0849, 0.404], ["Nb", "1a", 0.5113, 0.3189, 0.6517], ["Nb", "1a", 0.5437, 0.8928, 0.0755], ["Nb", "1a", 0.7535, 0.7491, 0.7492], ["Nb", "1a", 0.7675, 0.5817, 0.9041], ["O", "1a", 0.0245, 0.6197, 0.7584], ["O", "1a", 0.0499, 0.5076, 0.8791], ["O", "1a", 0.0536, 0.7042, 0.608], ["O", "1a", 0.0845, 0.3039, 0.0453], ["O", "1a", 0.1282, 0.1694, 0.172], ["O", "1a", 0.1532, 0.1177, 0.3217], ["O", "1a", 0.1628, 0.7614, 0.3865], ["O", "1a", 0.1593, 0.8335, 0.2342], ["O", "1a", 0.1938, 0.6028, 0.5061], ["O", "1a", 0.2252, 0.2024, 0.946], ["O", "1a", 0.2327, 0.407, 0.6796], ["O", "1a", 0.2357, 0.3003, 0.7982], ["O", "1a", 0.2945, 0.865, 0.0103], ["O", "1a", 0.2966, 0.9541, 0.8564], ["O", "1a", 0.3054, 0.7625, 0.1238], ["O", "1a", 0.3386, 0.536, 0.2941], ["O", "1a", 0.3734, 0.4078, 0.4135], ["O", "1a", 0.388, 0.0683, 0.4811], ["O", "1a", 0.4028, 0.0089, 0.6422], ["O", "1a", 0.4027, 0.3687, 0.5769], ["O", "1a", 0.4438, 0.8414, 0.7572], ["O", "1a", 0.4663, 0.6496, 0.9218], ["O", "1a", 0.4731, 0.4564, 0.1962], ["O", "1a", 0.4883, 0.555, 0.0481], ["O", "1a", 0.5304, 0.1952, 0.1043], ["O", "1a", 0.5327, 0.1291, 0.2585], ["O", "1a", 0.5559, 0.0115, 0.3788], ["O", "1a", 0.5919, 0.8156, 0.5481], ["O", "1a", 0.6299, 0.6677, 0.6707], ["O", "1a", 0.6456, 0.3273, 0.7331], ["O", "1a", 0.6525, 0.6142, 0.822], ["O", "1a", 0.6539, 0.2591, 0.8876], ["O", "1a", 0.6823, 0.0989, 0.0081], ["O", "1a", 0.6976, 0.9175, 0.1693], ["O", "1a", 0.7291, 0.71, 0.446], ["O", "1a", 0.7413, 0.8057, 0.296], ["O", "1a", 0.791, 0.3635, 0.505], ["O", "1a", 0.8019, 0.4606, 0.3561], ["O", "1a", 0.8102, 0.2613, 0.632], ["O", "1a", 0.8316, 0.0376, 0.7946], ["O", "1a", 0.852, 0.8461, 0.0719], ["O", "1a", 0.8632, 0.9067, 0.9145], ["O", "1a", 0.8897, 0.568, 0.9808], ["O", "1a", 0.9134, 0.488, 0.1365], ["O", "1a", 0.9455, 0.3479, 0.2563], ["O", "1a", 0.9725, 0.1528, 0.421], ["O", "1a", 0.9734, 0.9499, 0.6994], ["O", "1a", 0.998, 0.0534, 0.5482]], "relaxed_in": "r²SCAN", "starting_structure": "a calculated one from the Materials Project"}, "values": {"host_band_gap_eV": 4.52, "stable_charges": [1, -1], "transition_levels": [{"charges": "+1/-1", "above_valence_band_eV": 3.48, "below_conduction_band_eV": 1.04}], "formation_energy_with_fermi_level_at_valence_band_top_eV": {"+1": -1.94, "-1": 5.03}, "formation_energy_with_fermi_level_in_mid_gap_eV": 0.32, "growth_for_these_energies": {"favours_the_defect": "most", "chemical_potentials_from_elements_at_0_K_eV": {"H": -0.71}, "in_equilibrium_with": ["H₂ gas at 1000 K and 1 bar"]}}, "ground_state": {"method": "r²SCAN", "program": "our DFT code", "energy_above_hull_meV_per_atom": 12, "magnetic_order": "none"}, "notes_on_the_results": {"notes": ["Aligned by the mean electrostatic potential, HSE06's valence-band top lies 0.66 eV below r²SCAN's, and its conduction-band bottom 0.42 eV above r²SCAN's, whose gap is 3.45 eV with the supercell's settings. Unless it is said below, a deep level stays put while those edges move, so its depth changes by that edge's shift.", "The level (+1/−1) takes more than one electron at once (negative U), and there the charge 0 lies 0.30 eV higher with its electron self-trapped (and its self-interaction taken out).", "At a charge of +1, it has 1 O at 0.98 Å. At a charge of −1, it has 1 Nb at 1.86 Å, 3 O at 2.18 to 2.26 Å and 2 Sc at 2.21 to 2.28 Å.", "The following capture's numbers are only for information, and aren't settled, since one of its two states is never stable. At a charge of 0 the defect can capture a hole from the valence-band top, which frees 3.79 eV. The atoms then move, by 1.5 amu^½ Å in mass-weighted distance, and give 0.76 eV to phonons, so the emission peaks at 3.03 eV. Of that relaxation, 0.11 eV is the correction for the cell's size, mostly for the ions' polarisation beyond it. The motion and its forces are only those within the cell. By the forces that set off that motion, the phonons' mean energy is 81 meV, and so the Huang–Rhys factor is 9.4. That makes the band 0.58 eV wide at half its height in the cold, and 0.61 eV at 300 K. The two states' parabolas cross 3.0 eV up, which is the classical barrier to capture without light. Any error in HSE06's gap passes into these energies. This capture is at the level (+1/0), 3.79 eV above the valence-band top and 0.73 eV below the conduction-band bottom. That isn't among the levels above, since the state at a charge of 0 misses being stable by 0.30 eV where it comes nearest. In that state the electron traps itself. 77% of its orbital is on one Nb. The Nb's 7 bonds to O, of 1.96 to 2.47 Å, change by between −0.01 and +0.09 Å.", "With the Fermi level at the valence-band top, the formation energy is 1.85 eV at a charge of 0. By these runs that charge is never stable.", "H₂ is taken as no richer than at 1000 K and 1 bar, and all else is at 0 K. Steam and hydrogen's other gaseous compounds are counted only as solids at 0 K, so in a crystal that hydrogen reduces easily the true formation energy is higher. With the Fermi level less than 1.94 eV above the valence-band top its energy is below zero, so it would form until it had pushed the Fermi level back.", "Another form of this crystal is 4 meV per atom lower, so this one may be unstable to a distortion that this supercell can't hold."]}, "run_times": {"this_property": ["Our DFT code, r²SCAN single point (76 atoms, 16 k-points): 23 s on 16 vCPUs (AMD EPYC).", "Our DFT code, HSE06 single point with band energies (76 atoms, 9 k-points, bands at 4 k-points): 12 min on 32 vCPUs (AMD EPYC).", "Our DFT code, r²SCAN single point with band energies (76 atoms, 30 k-points, bands at 4 k-points): 50 s on 16 vCPUs (AMD EPYC).", "Our DFT code, r²SCAN DFPT Γ-point phonons, permittivity and Born charges with their ground state (76 atoms, 16 k-points, further k-points of its own for the field's response): 90 min on 16 vCPUs (AMD EPYC).", "pydefect, finite-size charge corrections, 17 runs: 3 to 6 s each on 4 vCPUs, summing to 73 s.", "Its runs, timed or not, include those on the perfect crystal, and any on an element, but not those behind its hull of competing phases."]}}